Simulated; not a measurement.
{"formula": "TaNbSi4", "space_group": "C2/m", "property": "relaxed structure and formation energy", "method": {"name": "r²SCAN", "program": "dft", "known_error": "On alloys and other crystals with few anions or none in our tests, it missed measured formation enthalpies by 0.05 eV per atom and volumes by 1.5% on average. Its competing phases and elements may have used any of our builds. Put on one zero, their energies agreed within 0.13 meV per atom in nine of ten, but about one magnetic run in fifty ended in another state."}, "notes": ["A learned potential took the relaxation's first steps, and DFT finished it. No distortion of lower symmetry was looked for, except any that an order of spins or orbitals brings, so the crystal may be unstable against one.", "The values with spin–orbit coupling rest on a further run, with no atom moved. All the others leave it out.", "The hull is built from a list of measured and predicted phases of these elements, in the same method. Most of those were relaxed by a learned potential and then loosely by DFT, which in a few left the potential's cell as it was.", "In our tests the cohesive energies of 22 transition metals missed by 0.4 eV per atom on average, and a compound carries its elements' errors in proportion.", "The states at the Fermi level are averaged over about 0.1 eV.", "A label such as Si1 counts that element's sites, in the structure's order.", "The formation energy is relative to bcc Ta, bcc Nb and diamond Si.", "Our list of phases has no other structure of this formula, so none was compared."], "structure": {"cell": {"a": 8.811, "b": 3.269, "c": 6.539, "beta": 111.78}, "sites": [["Ta", "2a", 0, 0, 0], ["Nb", "2c", 0, 0, 0.5], ["Si", "4i", 0.3313, 0, 0.1661], ["Si", "4i", 0.3315, 0, 0.6654]], "relaxed_in": "r²SCAN", "before_relaxation": {"source": "a calculated one from the Alexandria database", "space_group": "C2/m", "cell": {"a": 8.863, "b": 3.286, "c": 6.571, "beta": 111.81}, "sites": [["Ta", "2a", 0, 0, 0], ["Nb", "2c", 0, 0, 0.5], ["Si", "4i", 0.3313, 0, 0.1663], ["Si", "4i", 0.3315, 0, 0.6653]]}}, "values": {"formation_energy_eV_per_atom": -0.399, "energy_above_hull_meV_per_atom": 100, "cohesive_energy_eV_per_atom": 5.91, "band_gap_eV": 0.0, "states_at_fermi_level_per_eV_per_atom": 0.27, "unenhanced_sommerfeld_coefficient_mJ_per_K2_per_mol_of_atoms": 0.65, "density_g_per_cm3": 7.33, "volume_Å3_per_atom": 14.57, "magnetic_order": "none", "formation_energy_with_spin_orbit_eV_per_atom": -0.398, "band_gap_with_spin_orbit_eV": 0.0, "states_at_fermi_level_with_spin_orbit_per_eV_per_atom": 0.27, "dimensions_of_bonding": 3, "is_polar": false, "nearest_neighbours_Å": {"Si–Si": 2.67, "Nb–Si": 2.69, "Ta–Si": 2.69}, "neighbours": {"Ta": "10 Si (8 at 2.69 and 2 at 2.71 Å), 2 Ta at 3.27 Å and 2 Nb at 3.27 Å", "Nb": "10 Si (8 at 2.69 and 2 at 2.71 Å), 2 Nb at 3.27 Å and 2 Ta at 3.27 Å", "Si1": "5 Si (4 at 2.67 and 1 at 2.76 Å), 2 Nb at 2.69 Å and 3 Ta (2 at 2.69 and 1 at 2.71 Å)", "Si2": "5 Si (4 at 2.67 and 1 at 2.76 Å), 3 Nb (2 at 2.69 and 1 at 2.71 Å) and 2 Ta at 2.69 Å"}, "lowest_mixture_of_other_formulas": [{"formula": "Ta2NbSi6", "space_group": "C222", "share_of_atoms": 0.5, "formation_energy_eV_per_atom": -0.486, "structure_is_from": "Alexandria"}, {"formula": "TaNb2Si6", "space_group": "C222", "share_of_atoms": 0.5, "formation_energy_eV_per_atom": -0.511, "structure_is_from": "Alexandria"}], "energy_above_that_mixture_meV_per_atom": 100}, "notes_on_the_results": {"notes": ["No lower state came from starting with parallel or opposed spins."]}, "run_times": {"relaxation_and_ground_state": ["The learned potential PET-MAD, first guess at the structure, which DFT may not use (6 atoms): 14 s on 4 vCPUs (AMD EPYC).", "r²SCAN single point, 9 runs (6 atoms): from 5 s (480 k-points, light settings) to 19 s (972 k-points) on 4 vCPUs (AMD EPYC), summing to 89 s.", "r²SCAN single point, 4 runs (12 atoms, spin-polarised, light settings): from 7 s to 13 s (both of those: 240 k-points) on 16 vCPUs (AMD EPYC), summing to 39 s.", "r²SCAN relaxation, 2 runs (6 atoms): 7 s (480 k-points, 6 steps) and 11 s (972 k-points, 5 steps) on 16 vCPUs (AMD EPYC).", "r²SCAN single point with band energies (6 atoms, 480 k-points, bands at 614 k-points): 8 s on 16 vCPUs (AMD EPYC).", "r²SCAN single point with density of states (6 atoms, 240 k-points, 1,920-point k-mesh for the density of states): 9 s on 16 vCPUs (AMD EPYC).", "r²SCAN+SOC single point with density of states (6 atoms, 240 k-points, 1,920-point k-mesh for the density of states): 13 s on 16 vCPUs (AMD EPYC).", "Together these used 30 vCPU-minutes."]}}